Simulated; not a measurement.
{"material": "W(110) on BN(110) (zinc blende structure)", "family": "metal films on covalent crystals", "design": {"metal": "W(110)", "substrate": "cBN(110)"}, "interface": "W(110) on BN(110) (zinc blende structure)", "metal_structure": "bcc", "model": "A clean film on a clean face, at 0 K. It is strained to a common cell with at least six of its atoms to a layer, and never to a smaller one or a multiple of that, even where the two lattices match, so it usually meets the face at many different sites. The work of adhesion is the work to part them, or twice the metal's surface energy if that is less. The contact angle follows from it by the Young–Dupré equation.", "method": "r²SCAN+rVV10 with PAW at 450 eV, in the DFT code. The learned potential PET-MAD searched for the face's reconstruction and the film's placing, and DFT relaxed the lowest that it found, with the ceramic's lower half held and the film's outer layers rigid. There is no dipole correction. Each material's crystal and surface energy, and an insulator's band edges, were calculated once beforehand, and aren't among this design's timed runs.", "check_against_measurements": {"summary": "This method failed its check. The work of adhesion was compared with published wetting, mostly read at second hand. Nearly all is of liquid drops, whose works were divided by 0.78, the median ratio of the liquids' measured tensions to the calculated surface energies. On 27 pairs, changes were 0.65 J/m² off, where 0.45 was allowed and predicting none gives 0.61, and the values were 0.7 J/m² too high on average, perhaps because the measured faces were oxidised. Changes of metal on one crystal were 0.44 off, against 0.70, and changes of crystal 0.92, against 0.36. The angle was not scored, and the height and the barrier are unchecked. Only six of the listed crystals were compared, and no film of Sb, Bi or a compound.", "properties": {}}, "work_of_adhesion_J_per_m2": 3.45, "work_to_part_J_per_m2": 3.45, "work_to_part_before_sides_relax_J_per_m2": 4.8, "work_to_part_by_PET_MAD_J_per_m2": 2.67, "given_back_as_sides_relax_J_per_m2": {"film": 0.09, "ceramic": 1.26}, "contact_angle_degrees": 97, "metal_surface_energy_J_per_m2": 3.91, "ceramic_surface_energy_mean_of_both_faces_J_per_m2": 3.31, "first_layer_above_highest_ceramic_atom_angstrom": 1.9, "first_layer_to_nearest_ceramic_atom": {"W–B": {"least_angstrom": 2.37, "mean_angstrom": 2.56, "film_atoms": 9, "film_atoms_near_the_least": 7, "near_means_within_angstrom": 0.35}, "W–N": {"least_angstrom": 2.07, "mean_angstrom": 2.21, "film_atoms": 9, "film_atoms_near_the_least": 9, "near_means_within_angstrom": 0.35}}, "in_the_top_angstrom_of_a_cell_of_the_bare_face": "1 N and 1 B", "area_angstrom2": 64.4, "film_principal_strains": [0.0384, -0.025], "angle_as_laid_between_film_shortest_in_plane_bond_and_face_shortest_repeat_degrees": 17.4, "k_mesh": [6, 2, 1], "electron_barrier_with_HSE06_edges_eV": 3.12, "ceramic_HSE06_gap_on_its_mesh_eV": 5.8, "barrier_range_over_the_middle_atoms_eV": 0.28, "barrier_definition": "The bulk's HSE06 conduction edge, lined up on the electrostatic potential at the slab's middle atoms, less the slab's r²SCAN+rVV10 Fermi level. The range is the span of those atoms' line-ups. That span is between single sites of a thin, relaxed slab, and isn't the mean's error. In 173 test designs the innermost atoms alone moved the mean by at most about 0.25 eV.", "bulk_HSE06_and_r2SCAN_edges_seconds_on_16_CPUs": 7, "structure_relaxed_by_PET_MAD": {"cell_angstrom": [[2.55, 3.607, 0.0], [-12.751, 7.213, 0.0], [0.0, 0.0, 27.288]], "elements": ["B", "B", "B", "B", "B", "B", "B", "N", "N", "N", "N", "N", "N", "N", "B", "B", "B", "B", "B", "B", "B", "N", "N", "N", "N", "N", "N", "N", "B", "B", "B", "B", "B", "B", "B", "N", "N", "N", "N", "N", "N", "N", "B", "B", "B", "B", "B", "B", "B", "N", "N", "N", "N", "N", "N", "N", "B", "B", "B", "B", "B", "B", "B", "N", "N", "N", "N", "N", "N", "N", "B", "B", "B", "B", "B", "B", "B", "N", "N", "N", "N", "N", "N", "N", "B", "B", "B", "B", "B", "B", "B", "N", "N", "N", "N", "N", "N", "N", "W", "W", "W", "W", "W", "W", "W", "W", "W", "W", "W", "W", "W", "W", "W", "W", "W", "W", "W", "W", "W", "W", "W", "W", "W", "W", "W", "W", "W", "W", "W", "W", "W", "W", "W", "W"], "positions_angstrom": [[-8.925, 8.829, 5.712], [-8.925, 5.222, 5.712], [-3.825, 5.222, 5.712], [-6.375, 5.222, 5.712], [-1.275, 5.222, 5.712], [-11.476, 8.829, 5.712], [-1.275, 1.615, 5.712], [-10.201, 8.166, 5.5], [-7.65, 8.166, 5.5], [-5.1, 4.559, 5.5], [-7.65, 4.559, 5.5], [-2.55, 4.559, 5.5], [0.0, 0.953, 5.5], [0.0, 4.559, 5.5], [-10.201, 7.201, 6.72], [-7.651, 7.201, 6.72], [-5.1, 3.594, 6.72], [-5.1, 7.201, 6.72], [-2.55, 3.594, 6.72], [-10.201, 10.807, 6.72], [0.0, 3.594, 6.72], [-8.926, 9.931, 6.745], [-8.926, 6.325, 6.745], [-3.825, 6.325, 6.745], [-6.375, 6.325, 6.745], [-3.825, 2.718, 6.745], [1.275, 2.718, 6.745], [-1.275, 2.718, 6.745], [-8.926, 9.006, 8.065], [-8.926, 5.4, 8.065], [-3.825, 5.4, 8.065], [-6.376, 5.4, 8.065], [-1.275, 5.4, 8.065], [-11.476, 9.006, 8.065], [-1.275, 1.793, 8.065], [-10.201, 8.108, 8.053], [-7.651, 8.108, 8.053], [-5.1, 4.502, 8.053], [-7.651, 4.502, 8.053], [-2.55, 4.502, 8.053], [0.0, 0.895, 8.053], [0.0, 4.502, 8.053], [-10.201, 7.213, 9.327], [-7.651, 7.213, 9.327], [-5.101, 3.607, 9.327], [-5.101, 7.213, 9.327], [-2.55, 3.607, 9.327], [0.0, 0.0, 9.327], [-0.0, 3.607, 9.327], [-8.926, 9.918, 9.327], [-8.926, 6.312, 9.327], [-3.826, 6.312, 9.327], [-6.376, 6.312, 9.327], [-3.826, 2.705, 9.327], [1.275, 2.705, 9.327], [-1.275, 2.705, 9.327], [-8.926, 9.014, 10.598], [-8.925, 5.408, 10.599], [-3.829, 5.403, 10.595], [-6.378, 5.406, 10.596], [-1.276, 5.409, 10.594], [-11.478, 9.015, 10.596], [-1.268, 1.806, 10.596], [-10.202, 8.116, 10.604], [-7.652, 8.114, 10.615], [-5.104, 4.503, 10.596], [-7.651, 4.505, 10.602], [-2.552, 4.507, 10.606], [0.002, 0.9, 10.598], [0.003, 4.515, 10.614], [-10.202, 7.198, 11.883], [-7.649, 7.199, 11.887], [-5.108, 3.585, 11.868], [-5.1, 7.204, 11.874], [-2.552, 3.592, 11.881], [-10.198, 10.811, 11.872], [0.006, 3.615, 11.881], [-8.921, 9.927, 11.892], [-8.927, 6.318, 11.886], [-3.83, 6.317, 11.891], [-6.379, 6.326, 11.89], [-3.826, 2.71, 11.877], [1.269, 2.734, 11.896], [-1.268, 2.729, 11.883], [-8.935, 8.953, 13.091], [-8.902, 5.373, 13.127], [-3.838, 5.327, 13.083], [-6.38, 5.357, 13.111], [-1.293, 5.368, 13.096], [-11.482, 8.963, 13.09], [-1.242, 1.79, 13.121], [-10.208, 8.159, 13.08], [-7.648, 8.113, 13.18], [-5.111, 4.526, 13.067], [-7.645, 4.508, 13.126], [-2.554, 4.522, 13.115], [0.004, 0.92, 13.09], [0.008, 4.551, 13.2], [-2.567, 5.291, 15.131], [-2.575, 8.138, 15.153], [-5.132, 7.273, 15.121], [-5.151, 10.165, 15.028], [-7.629, 9.257, 15.093], [-7.676, 12.14, 15.14], [-10.223, 11.268, 15.157], [-10.231, 14.1, 15.076], [0.006, 6.041, 14.995], [-1.296, 4.286, 17.29], [-1.297, 7.097, 17.33], [-3.852, 6.307, 17.35], [-3.863, 9.108, 17.33], [-6.386, 8.301, 17.3], [-6.392, 11.105, 17.314], [-8.944, 10.306, 17.348], [-8.966, 13.11, 17.353], [-11.504, 12.306, 17.304], [-2.576, 5.294, 19.552], [-2.576, 8.099, 19.552], [-5.127, 7.298, 19.552], [-5.127, 10.103, 19.552], [-7.677, 9.302, 19.552], [-7.677, 12.107, 19.552], [-10.227, 11.305, 19.552], [-10.227, 14.11, 19.552], [-0.026, 6.096, 19.552], [-1.301, 4.292, 21.788], [-1.301, 7.098, 21.788], [-3.852, 6.296, 21.788], [-3.852, 9.101, 21.788], [-6.402, 8.3, 21.788], [-6.402, 11.105, 21.788], [-8.952, 10.303, 21.788], [-8.952, 13.109, 21.788], [-11.502, 12.307, 21.788]]}, "structure_relaxed_by_DFT": {"cell_angstrom": [[2.55, 3.607, 0.0], [-12.751, 7.213, 0.0], [0.0, 0.0, 27.288]], "elements": ["B", "B", "B", "B", "B", "B", "B", "N", "N", "N", "N", "N", "N", "N", "B", "B", "B", "B", "B", "B", "B", "N", "N", "N", "N", "N", "N", "N", "B", "B", "B", "B", "B", "B", "B", "N", "N", "N", "N", "N", "N", "N", "B", "B", "B", "B", "B", "B", "B", "N", "N", "N", "N", "N", "N", "N", "B", "B", "B", "B", "B", "B", "B", "N", "N", "N", "N", "N", "N", "N", "B", "B", "B", "B", "B", "B", "B", "N", "N", "N", "N", "N", "N", "N", "B", "B", "B", "B", "B", "B", "B", "N", "N", "N", "N", "N", "N", "N", "W", "W", "W", "W", "W", "W", "W", "W", "W", "W", "W", "W", "W", "W", "W", "W", "W", "W", "W", "W", "W", "W", "W", "W", "W", "W", "W", "W", "W", "W", "W", "W", "W", "W", "W", "W"], "positions_angstrom": [[-8.925, 8.829, 5.712], [-8.925, 5.222, 5.712], [-3.825, 5.222, 5.712], [-6.375, 5.222, 5.712], [-1.275, 5.222, 5.712], [-11.476, 8.829, 5.712], [-1.275, 1.615, 5.712], [-10.201, 8.166, 5.5], [-7.65, 8.166, 5.5], [-5.1, 4.559, 5.5], [-7.65, 4.559, 5.5], [-2.55, 4.559, 5.5], [0.0, 0.953, 5.5], [0.0, 4.559, 5.5], [-10.201, 7.201, 6.72], [-7.651, 7.201, 6.72], [-5.1, 3.594, 6.72], [-5.1, 7.201, 6.72], [-2.55, 3.594, 6.72], [-10.201, 10.807, 6.72], [0.0, 3.594, 6.72], [-8.926, 9.931, 6.745], [-8.926, 6.325, 6.745], [-3.825, 6.325, 6.745], [-6.375, 6.325, 6.745], [-3.825, 2.718, 6.745], [1.275, 2.718, 6.745], [-1.275, 2.718, 6.745], [-8.926, 9.006, 8.065], [-8.926, 5.4, 8.065], [-3.825, 5.4, 8.065], [-6.376, 5.4, 8.065], [-1.275, 5.4, 8.065], [-11.476, 9.006, 8.065], [-1.275, 1.793, 8.065], [-10.201, 8.108, 8.053], [-7.651, 8.108, 8.053], [-5.1, 4.502, 8.053], [-7.651, 4.502, 8.053], [-2.55, 4.502, 8.053], [0.0, 0.895, 8.053], [0.0, 4.502, 8.053], [-10.201, 7.213, 9.327], [-7.651, 7.213, 9.327], [-5.101, 3.607, 9.327], [-5.101, 7.213, 9.327], [-2.55, 3.607, 9.327], [0.0, 0.0, 9.327], [0.0, 3.607, 9.327], [-8.926, 9.918, 9.327], [-8.926, 6.312, 9.327], [-3.826, 6.312, 9.327], [-6.376, 6.312, 9.327], [-3.826, 2.705, 9.327], [1.275, 2.705, 9.327], [-1.275, 2.705, 9.327], [-8.926, 9.009, 10.606], [-8.925, 5.407, 10.608], [-3.829, 5.401, 10.602], [-6.377, 5.405, 10.603], [-1.277, 5.406, 10.602], [-11.478, 9.011, 10.603], [-1.267, 1.804, 10.604], [-10.202, 8.112, 10.605], [-7.651, 8.114, 10.614], [-5.102, 4.502, 10.598], [-7.651, 4.507, 10.6], [-2.551, 4.504, 10.606], [0.002, 0.898, 10.598], [0.003, 4.516, 10.613], [-10.202, 7.196, 11.896], [-7.65, 7.199, 11.893], [-5.108, 3.586, 11.881], [-5.101, 7.204, 11.88], [-2.553, 3.588, 11.891], [-10.2, 10.803, 11.881], [0.007, 3.616, 11.886], [-8.92, 9.92, 11.893], [-8.925, 6.314, 11.889], [-3.83, 6.317, 11.887], [-6.378, 6.326, 11.886], [-3.827, 2.704, 11.884], [1.267, 2.729, 11.89], [-1.265, 2.727, 11.887], [-8.941, 8.95, 13.093], [-8.89, 5.37, 13.138], [-3.848, 5.339, 13.078], [-6.377, 5.364, 13.108], [-1.292, 5.356, 13.097], [-11.492, 8.964, 13.09], [-1.223, 1.787, 13.126], [-10.216, 8.161, 13.084], [-7.648, 8.108, 13.185], [-5.113, 4.527, 13.068], [-7.638, 4.503, 13.115], [-2.562, 4.528, 13.114], [0.005, 0.907, 13.077], [0.016, 4.546, 13.197], [-2.548, 5.252, 15.148], [-2.562, 8.073, 15.14], [-5.144, 7.268, 15.119], [-5.177, 10.16, 15.023], [-7.634, 9.247, 15.099], [-7.651, 12.092, 15.159], [-10.218, 11.273, 15.134], [-10.261, 14.098, 15.083], [-0.016, 6.046, 15.011], [-1.285, 4.263, 17.292], [-1.295, 7.064, 17.315], [-3.854, 6.274, 17.328], [-3.847, 9.08, 17.301], [-6.379, 8.279, 17.288], [-6.384, 11.072, 17.31], [-8.951, 10.281, 17.329], [-8.954, 13.091, 17.323], [-11.491, 12.288, 17.287], [-2.57, 5.273, 19.534], [-2.57, 8.078, 19.534], [-5.12, 7.276, 19.534], [-5.12, 10.082, 19.534], [-7.67, 9.28, 19.534], [-7.67, 12.085, 19.534], [-10.221, 11.284, 19.534], [-10.221, 14.089, 19.534], [-0.02, 6.074, 19.534], [-1.295, 4.271, 21.769], [-1.295, 7.076, 21.769], [-3.845, 6.275, 21.769], [-3.845, 9.08, 21.769], [-6.395, 8.278, 21.769], [-6.395, 11.084, 21.769], [-8.946, 10.282, 21.769], [-8.946, 13.087, 21.769], [-11.496, 12.286, 21.769]]}, "run_times": ["search of a film's placings with PET-MAD (134 atoms): 57 s on 16 vCPUs (AMD EPYC).", "r²SCAN+rVV10 relaxation of a slab, 5 runs (36 to 134 atoms): 33 to 191 s each on 16 vCPUs (AMD EPYC, Intel Xeon).", "r²SCAN+rVV10 levels of a slab (134 atoms): 49 s on 16 vCPUs (Intel Xeon)."]}